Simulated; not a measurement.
{"formula": "MgCdO2", "space_group": "R3m", "property": "point defect", "of": {"defect": "O vacancy", "site": ["O", "3a", 0, 0, 0.8858]}, "method": {"name": "DD-RSH-CAM supercell at one k-point, with the atoms held where r²SCAN left them after a search in PBEsol, and corrected for its size", "program": "VASP 6.6.1, with our DFT code for the band gap and the permittivities, and pydefect 0.10.1 for the correction", "known_error": "Seven anion vacancies' levels were 0.2 eV from measured ones on average."}, "notes": ["The remaining notes are on the crystal's structure and ground state.", "The gap of an oxide of Zn, Cd, In or tetravalent Sn in r²SCAN is often half the real one."], "caution": "Some of these results are doubtful; see the notes after them.", "values": {"host_band_gap_eV": 3.45, "stable_charges": [2, 1, 0], "further_charges_may_be_stable": true, "transition_levels": [{"charges": "+2/+1", "above_valence_band_eV": 1.74, "below_conduction_band_eV": 1.72}, {"charges": "+1/0", "above_valence_band_eV": 1.83, "below_conduction_band_eV": 1.62}]}, "structure": {"cell": {"a": 3.37, "c": 17.02}, "sites": [["Mg", "3a", 0, 0, 0], ["Cd", "3a", 0, 0, 0.4965], ["O", "3a", 0, 0, 0.3676], ["O", "3a", 0, 0, 0.8858]], "relaxed_in": "r²SCAN", "starting_structure": "a calculated one from the Alexandria database"}, "ground_state": {"method": "r²SCAN", "program": "our DFT code", "energy_above_hull_meV_per_atom": 153, "magnetic_order": "none"}, "notes_on_the_results": {"notes": ["Charges from +2 to 0 were calculated, in a supercell of 64 atoms whose images lie 9.6 Å apart. There, at one mean-value k-point, away from Γ, VASP relaxed eight defect structures with PBEsol, and then, with r²SCAN, the best at each charge that the defect held. A relaxation stops, often at its first step in the second functional, once it is predicted to gain under 4 meV more in the first or 8 meV in the second, and that gain is counted. One that runs out of steps may have up to 50 meV left. The size correction (after Kumagai and Oba) uses a static permittivity of 7.1 to 8.0 by axis. Of two sites it is on the one that is lowest at a charge of +2, by 1.14 eV in PBEsol. Its other charges were started only there, and on another site its levels may differ.", "VASP then ran DD-RSH-CAM on three of the defect's structures and on the perfect cell, with the atoms held. Those are the states that were stable in r²SCAN or might become so, and the hybrid hasn't tested any other charge. The valence-band top is the perfect cell's highest level, moved by r²SCAN's step from its k-point to the true top, and the gap of 3.5 eV is DD-RSH-CAM's by our DFT code. DD-RSH-CAM's share of exact exchange falls from 100% at short range to 25% at long range, which is the inverse of the crystal's electronic permittivity, and is half way between at 0.4 Å.", "As the Fermi level rises through the gap, the defect's charge goes from +2 to +1, then 0. (+2/+1) lies 1.74 eV above the valence-band top and 1.72 eV below the conduction-band bottom. (+1/0) lies 1.83 eV above the valence-band top and 1.62 eV below the conduction-band bottom. No negative state was found to be stable in the gap.", "Counting from the valence-band top, the study from r²SCAN's energies, in HSE06's gap of 2.2 eV, has (+2/+1) at 0.75 eV; (+1/0) at 1.04 eV. That puts (+2/+1) 1.43 eV and (+1/0) 1.14 eV below HSE06's conduction-band bottom.", "At a charge of +2, its nearest Mg (at first 1.94 Å away) moves about 0.4 Å outwards, and its 3 nearest Cd (at first 2.17 Å away) move about 0.15 Å outwards. At a charge of +1, with one unpaired electron, its nearest Mg (at first 1.94 Å away) moves about 0.3 Å outwards, and its 3 nearest Cd (at first 2.17 Å away) move about 0.2 Å inwards. At a charge of 0, its nearest Mg (at first 1.94 Å away) moves about 0.15 Å outwards, and its 3 nearest Cd (at first 2.17 Å away) move about 0.3 Å inwards.", "At a charge of +1, DD-RSH-CAM leaves a force of 0.8 eV/Å, net of any in the perfect cell, on an atom, so that state might gain up to some tenths of an eV by relaxing.", "No run was made at a negative charge, since the search stops where PBEsol shows no level of the defect's own for more electrons, so such a state isn't ruled out.", "The charge +1 is stable by only 0.05 eV, which is within this method's error, so it may not be stable at all. In our tests on nine oxides of Zn, Cd or main-group metals, DD-RSH-CAM's gap was always wider than the measured one, by 0.7 eV on average. So this gap may be too wide, and levels may lie nearer one edge or both than is given.", "The remaining notes are on the crystal's structure and ground state.", "Another structure of this formula, one from OQMD in space group R-3m, lies 95 meV per atom below the crystal."]}, "run_times": {"this_property": ["Our DFT code, r²SCAN DFPT permittivity and Born charges with their ground state (4 atoms, 500 k-points, further k-points of its own for the field's response): 63 s on 4 vCPUs (Intel Xeon).", "Our DFT code, RPA@r²SCAN dielectric matrix at one q-point with its ground state (4 atoms, 16 k-points, 501 empty bands, 150 eV screening cutoff): 8 s on 4 vCPUs (Intel Xeon).", "Our DFT code, DD-RSH-CAM single point (4 atoms, 256 k-points): 17 s on 16 vCPUs (Intel Xeon).", "Our DFT code, r²SCAN single point (4 atoms, 196 k-points): 5 s on 4 vCPUs (Intel Xeon).", "Our DFT code, HSE06 single point (4 atoms, 256 k-points): 11 s on 16 vCPUs (Intel Xeon).", "Our DFT code, r²SCAN single point with band energies (4 atoms, 432 k-points, bands at 4 k-points): 5 s on 4 vCPUs (Intel Xeon).", "Our DFT code, r²SCAN DFPT Γ-point phonons, permittivity and Born charges with their ground state (4 atoms, 500 k-points, further k-points of its own for the field's response): 18 s on 16 vCPUs (Intel Xeon).", "pydefect, finite-size charge corrections, 9 runs: 1 to 3 s each on 4 vCPUs, summing to 17 s.", "Its runs, timed or not, include those on the perfect crystal, and the semilocal search for the defect's structures."]}}